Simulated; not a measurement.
{"molecule": "SnMe2Cl2", "what": "The cross section and rate for the ionisation of dichlorodimethyltin by electrons, with its polarisability, in the gas", "formula": "C2H6Cl2Sn", "ligands": {"Me": "methyl"}, "about": "Each species is calculated as one molecule in vacuum, in its lowest form found. Molecules are chosen to fill series, and some have never been made.", "series": ["The ions of MMe2Cl2, in the gas", "The ions of SnCl2X2, in the gas", "The ions of SnMe2X2, in the gas", "The ions of SnMeₙCl2, in the gas", "The ions of SnMe₄₋ₙClₙ, in the gas"], "method": {"structure": "The lowest form found of the neutral, a singlet, from starts that the learned potential OrbMol-v2 proposed. It was relaxed in ωB97X-D3(BJ), in PySCF.", "cross_section": "The binary-encounter-Bethe (BEB) model of Kim and Rudd (Phys. Rev. A 50, 3954), a formula with no fitted constant, on the binding and kinetic energies of Hartree–Fock orbitals from PySCF 2.15.1. Those are in def2-TZVP. The level with the largest share (95%) of the orbital that ωB97X-D3(BJ)'s ion lacks is moved to ωB97M-V's vertical ionisation energy, as is any that lies above that, and the others keep Hartree–Fock's energies, which are often too deep. The rates depend strongly on those levels, so they're rougher than the peak. It's the total over all the ions that a collision gives, but leaves out excitation followed by autoionisation. Orbitals of like energies are listed together. Atoms beyond Ne have that basis uncontracted, and SBKJC core potentials, after Huo and Kim (Chem. Phys. Lett. 319, 576). Ionisation from those cores is left out.", "on_G₀W₀'s_levels": "The same sum, on ωB97X-D3(BJ)'s orbitals in that basis, with their binding energies from PySCF's G₀W₀ (density-fitted, by analytic continuation), and with no level moved. Each estimates a band of the photoelectron spectrum, without spin–orbit coupling, though beyond about 20 eV a real band often breaks up into satellites. Levels that DFT puts deeper than 40 eV only keep DFT's energies, and are marked so. A level's make-up is Löwdin's, in the free atoms' orbitals.", "dipole_and_polarisability": "ωB97M-V without its VV10 term, in PySCF, with all electrons in x2c-TZVPPall and diffuse functions. The polarisability is the electronic part alone, from the dipole in small static fields."}, "checks_against_measurements": ["On 13 measured peak cross sections of main-group molecules (etchants, CO2 and halides of Si, Ga, Ge and Sn), BEB on Hartree–Fock's levels is off by a mean of 1.54 Å² (20.6%), and it misses the limits that were set beforehand (20% in values, 50% in their differences, and 85% of those with the right sign). Its mean signed error is -9.8%, and its largest is 3.71 Å². Its differences between related molecules are 38% off, and 10 of the 11 that are clearly not zero have the right sign. On those 13, BEB on G₀W₀'s levels is off by 22.7%, and misses the limits too. On 7 more (alcohols, oxides of nitrogen and C2H2), which are too few to judge, the two are off by 12.5% and 20.6%, or 16.1% and 19.5% with a rough value for SiMe4.", "The rates, and the cross sections away from the peak, aren't checked.", "On 240 measured photoelectron bands up to 20 eV, of 50 small closed-shell molecules with no metal (matched in order), G₀W₀ is off by a mean of 0.24 eV (1.6%) and at most 1.0 eV, which passes the limit of 3% that was set beforehand. On 58 measured first bands of closed shells, many with heavy atoms, G₀W₀ is off by a mean of 0.15 eV (1.3%) and at most 0.5 eV, which passes the limit of 3% that was set beforehand. Radicals' aren't checked.", "On 16 measured polarisabilities (of hydrides, halides, three metallocenes and OsO4), ωB97M-V is off by a mean of 0.31 Å³ (3.6%), which passes the limit of 6% that was set beforehand, as do its trends. It had no case like this one, so this counts as unchecked."], "vertical_ionisation_energy_eV": {"ωB97M-V": 10.48, "PBE0-D3(BJ)": 10.09, "r²SCAN-D4": 9.84, "B2GP-PLYP-D3(BJ)": 10.37, "CCSD(T)": 10.53}, "Hartree–Fock_orbitals_[binding_eV,kinetic_eV,electrons]": [[11.3, 26.2, 2, "moved to the ionisation energy"], [12.1, 23.8, 4], [12.3, 22.8, 2], [13.2, 21.3, 4], [13.5, 22.3, 2], [15.9, 25.2, 8], [17.4, 17.1, 2], [26.1, 32.0, 4], [29.0, 14.1, 4], [306.0, 435.9, 4]], "BEB_cross_section_Å²": {"12 eV": 0.204, "15 eV": 1.85, "20 eV": 5.58, "30 eV": 10.7, "50 eV": 14.7, "70 eV": 15.4, "100 eV": 14.7, "200 eV": 11.3, "500 eV": 6.47, "1000 eV": 3.88}, "its_peak": {"eV": 70, "Å²": 15.4}, "BEB_rate_coefficient_for_Maxwellian_electrons_m³_per_s": {"kT = 2 eV": {"value": 2.6e-16, "with_the_methods'_highest_and_lowest_ionisation_energies": [2.5e-16, 3.1e-16]}, "kT = 3 eV": {"value": 2.5e-15, "with_the_methods'_highest_and_lowest_ionisation_energies": [2.5e-15, 2.8e-15]}, "kT = 5 eV": {"value": 1.9e-14, "with_the_methods'_highest_and_lowest_ionisation_energies": [1.9e-14, 2e-14]}, "kT = 10 eV": {"value": 1.1e-13, "with_the_methods'_highest_and_lowest_ionisation_energies": [1e-13, 1.1e-13]}}, "on_G₀W₀'s_levels": {"G₀W₀_levels_[binding_eV,kinetic_eV,electrons,make-up]": [[10.8, 26.9, 2, "45% Cl 3p, 45% C 2p"], [11.4, 24.1, 4, "89% Cl 3p"], [11.6, 23.0, 2, "99% Cl 3p"], [12.4, 21.9, 4, "56% Cl 3p, 24% C 2p"], [12.8, 22.7, 2, "81% Cl 3p"], [15.0, 25.5, 8, "58% C 2p, 35% H 1s"], [16.3, 17.4, 2, "30% Sn 5s, 30% Cl 3p"], [23.0, 32.6, 4, "51% C 2s, 36% H 1s"], [24.2, 14.7, 2, "89% Cl 3s"], [24.7, 13.6, 2, "80% Cl 3s"], [280.0, 435.5, 4, "99% C 1s", "DFT's"]], "BEB_cross_section_Å²": {"12 eV": 0.328, "15 eV": 2.4, "20 eV": 6.69, "30 eV": 12.3, "50 eV": 16.5, "70 eV": 17.0, "100 eV": 16.2, "200 eV": 12.3, "500 eV": 7.0, "1000 eV": 4.18}, "its_peak": {"eV": 66, "Å²": 17.1}, "BEB_rate_coefficient_for_Maxwellian_electrons_m³_per_s": {"kT = 2 eV": 3.3e-16, "kT = 3 eV": 3.2e-15, "kT = 5 eV": 2.3e-14, "kT = 10 eV": 1.2e-13}, "agreement": "Its first level, at 10.75 eV, is 3% above ωB97M-V's vertical ionisation energy without its spin–orbit shift. Its peak is 11% above that on Hartree–Fock's levels, and its rate at kT = 3 eV is 26% above theirs."}, "in_ωB97M-V": {"dipole_moment_D": 3.73, "mean_polarisability_Å³": 13.8}, "atoms_in_ωB97X-D3(BJ)_Å": "Sn 0.000 0.000 0.000; C 1.200 -1.000 -1.419; H 1.890 -0.278 -1.854; H 0.574 -1.423 -2.205; H 1.766 -1.794 -0.932; C -1.480 -1.015 1.110; H -1.022 -1.804 1.706; H -1.966 -0.297 1.770; H -2.220 -1.446 0.435; Cl -1.059 1.747 -1.105; Cl 1.436 1.000 1.527", "run_times": ["ωB97X-D3(BJ) relaxations of a neutral species, with its vibrations, and its single points in four functionals and with spin–orbit coupling, and its ions at that structure, its Hartree–Fock orbitals and its dipole in small fields, in PySCF (11 atoms): 663 s on 8 vCPUs (Intel Xeon).", "ωB97X-D3(BJ) single points of a neutral and its cation, with the neutral's Hartree–Fock orbitals and G0W0 levels, in PySCF (11 atoms): 91 s on 4 vCPUs (Intel Xeon)."]}